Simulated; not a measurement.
{"formula": "In2Se", "space_group": "Pnnm", "property": "Bader charges", "method": {"name": "r²SCAN+rVV10, with Bader's analysis of the density", "program": "our DFT code", "known_error": "In our tests on over 100 crystals, our DFT code's and VASP's mean charges of an element differed by 0.01 e in the median, and by about 0.3 e at most, in perchlorates, where our DFT code's match a calculation with all the electrons."}, "notes": ["Sites are numbered by element in the order of the structure's list, and are given only where an element's atoms differ by 0.05 e or more.", "A Bader charge is not an oxidation state: in a salt it's usually smaller, and in an alloy it also counts how the atoms share the space.", "Our own script averages the atoms' charges, and gives any maximum of the density on a bond between two like atoms of a non-metal or metalloid to those atoms.", "Electrons between the atoms, as in an electride, count as an atom's unless the density has a maximum there."], "caution": "The crystal's structure or ground state is in some doubt; see the notes after the results.", "structure": {"cell": {"a": 11.352, "b": 15.187, "c": 3.868}, "sites": [["In", "4g", 0.0879, 0.1138, 0], ["In", "4g", 0.1842, 0.4794, 0], ["In", "4g", 0.2576, 0.7485, 0], ["In", "4g", 0.3936, 0.1297, 0], ["Se", "4g", 0.0685, 0.3195, 0], ["Se", "4g", 0.158, 0.9181, 0]], "relaxed_in": "r²SCAN+rVV10", "starting_structure": "a calculated one from the Materials Project"}, "values": {"mean_charges_e": {"In": 0.46, "Se": -0.92}, "charges_of_unlike_sites_e": {"In1": 0.44, "In2": 0.57, "In3": 0.48, "In4": 0.35}, "mean_basin_volumes_Å3": {"In": 26.2, "Se": 30.9}}, "ground_state": {"method": "r²SCAN+rVV10", "program": "our DFT code", "energy_above_hull_meV_per_atom": 123, "magnetic_order": "none"}, "notes_on_the_results": {"notes": ["The remaining notes are on the crystal's structure and ground state.", "Another structure of this formula, one from Alexandria in space group P-3m1, lies 74 meV per atom below the crystal."]}, "run_times": {"this_property": ["Our DFT code, r²SCAN+rVV10 single point with Bader charges (24 atoms, 162 k-points): 24 s on 16 vCPUs (AMD EPYC)."]}}